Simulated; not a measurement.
{"what": "the N 1s and C 1s XPS lines at a defect", "defect": "a vacancy of Si", "passivant": "4 H", "place": "2.2 Å into the 4H-SiC from interface 1, 4H-SiC(11-20) under nitrided SiO₂", "stack": "nitrided SiO₂ on 4H-SiC(11-20)", "model": "The clean cell has 251 atoms and is 10.7 × 10.1 Å in the plane. It repeats 15 Å of 4H-SiC and 12 Å of amorphous SiO₂, with no vacuum. In the plane the 4H-SiC has r²SCAN's lattice constant (a = 3.078 Å). The film is one small, fully bonded network of about 2.3 g/cm³, which stands in for the glass. Each face has seven Si–O and one C–Si bonds to the film, with six threefold N atoms in place of C. The cell is one of 48 networks that were annealed by switching bonds under a model of springs, with four H atoms on chosen sorts of site. The learned potential PET-MAD relaxed the lowest, and r²SCAN chose among eight for a low energy, a clean gap, a small field in the channel and a usual density. The cell was aged until 47 anneals and pushes with PET-MAD proposed nothing that r²SCAN put 0.01 eV lower. r²SCAN then relaxed its atoms and its period. A real interface has many local structures, and this is only one.", "method": "XPS binding energies by ΔSCF in VASP 6.6.1, with plane waves to 420 eV and PAW potentials, in the screened hybrid HSE06, the meta-GGA r²SCAN and the GGA PBEsol, each self-consistent. A binding energy is the total energy with one core electron taken from one atom, less the ground state's, with the atoms held. The valence electrons relax about the hole. The hole is spherical and has no spin, and the other core electrons are frozen, so there are no multiplets, spin–orbit splittings, satellites or widths. The structures were relaxed beforehand in our DFT code's HSE06. The runs have the one k-point (¼, ¼, ¼). The electron leaves the cell, and the hole's periodic images are removed by this study's own solution of Komsa and Pasquarello's model, with the layers' calculated optical permittivities. That leaves a lone hole at its nearest interface, with the thick layer on each side going on for ever, and with any layer of under 8.5 Å between them as it is. No layer has free carriers. The defect has the lowest form that a search found near its site, from starts that were built by rule or proposed by learned potentials. It's named as it was built, and its bonds show what it became. Only a few of the added and near atoms have a hole. Most near ones were picked for a bond to an added atom or for the largest change of their potential in our DFT code, so they aren't typical. Each charge has the spin that a search for lower electronic states found in our DFT code, and keeps it with the hole. Of the charges that stayed at the defect, those given are up to three that HSE06 has lowest as the Fermi level crosses the gap of 4H-SiC, with the one at its top, and the neutral one of a bare O vacancy. None under −4 was tried, and those over +4 only for some impurities and added protons. The defect's own images are removed by that model too, with static permittivities, and its cell is lined up with the clean stack at the far atoms. The PAW files are C, H, N, O and Si_GW. VASP's warning from BRMIX comes once, as a charged cell's run starts from neutral atoms' densities, and is harmless there. Where mixing didn't settle, a run went on by direct minimisation, and any error from FEXCP is that first try's.", "known_errors": "Against measurements, this study's HSE06 values (r²SCAN's at metals) were off on average by 0.32 eV (28.4%) in 55 shifts of atoms at interfaces or defects (with the right sign in 50 of the 51 of 0.3 eV or more), 0.33 eV (12.1%) in 16 shifts between layers (with the right sign in 16 of the 16 of 0.3 eV or more) and 0.42 eV (42% of a typical shift of 1 eV) in 38 lines counted from another element's or from a metal's Fermi level. Our marks are 25% with nine right signs in ten for each of the first two groups, and 0.5 eV for the third. By those, the first misses. Without GeO₂'s values, whose miss led us to change Ge's PAW file, the first group was 0.29 eV (26.6%) off, and the first misses. 49 more measured values have no calculated one. A measured peak's assignment to a bonding is itself often inferred, and some were measured on another shell, as Ga's and Ge's 3d. As a test of the frozen core, HSE06's shifts between gas molecules were set against all-electron ΔSCF in PySCF: N 1s was, on average over 5 shifts, 0.07 eV (2%) off; C 1s was, on average over 6 shifts, 0.09 eV (2%) off, mostly too large. In r²SCAN, a cell of twice the area moved six shifts in three clean stacks by up to 0.04 eV (4% of a shift of 1 eV), and a 4 × 4 mesh of k-points by up to 0.01. A shift between two layers includes this model's interface dipole. Its error can only be judged from the band offsets, which have the functional's own error too. Over this study's defects the size checks average 0.02, 0.03 and 0.07 eV at charges 0, ±1 and ±2 (about 9, 3 and 6% of the initial-state changes), though far-reaching forms have none. At ±3 and ±4, where few have one, the correction for the defect's images averages 0.4 eV (25%). No higher charge has one, so those are the least sure. ", "conventions": "A shift is positive where the binding energy is higher, and counts from a layer's mean line in the clean stack: C 1s from that of the 4H-SiC. A mean line is that of the layer's regular inner atoms, with their mean initial state and the mean screening of up to three of them. A shift's initial-state part is that of the core's Kohn–Sham level in the ground state, and its final-state part is the rest, which comes from how the hole is screened. Each binding energy is calculated as a difference from the same line in a gas, and put on an absolute scale by the measured N 1s at 405.56 eV in NH₃ (as given in Huang, J. Chem. Theory Comput., 20, 7990, 2024) and C 1s at 290.91 eV in CH₄ (as given in Huang, J. Chem. Theory Comput., 20, 7990, 2024). A shift uses no measured value. The valence edge of 4H-SiC is its bulk's, at the layer's middle in the clean stack, in each functional's own bands, and a crystal's includes spin–orbit coupling. Its distance from this cell's last filled level is our DFT code's, with r²SCAN's for PBEsol. A measurement from the Fermi level is higher by that level's height over the edge. An IAO charge is an atom's charge in our DFT code's intrinsic atomic orbitals, in HSE06, without the hole. Atoms keep their numbers in the clean stack. A depth counts from the plane that divides two layers, which an interface's own atoms can lie on either side of. Both interfaces are 4H-SiC(11-20) under nitrided SiO₂. Added atoms follow the last. A change is an atom's binding energy with the defect, less its own in the clean stack. Places in Å count from the defect's centre, with z across the layers.", "mean_lines_of_the_clean_stack": [{"line": "C 1s", "layer": "4H-SiC", "inner_atoms": 48, "of_which_a_hole_counts_in_the_mean": 1, "shift_eV": "the zero", "C 1s binding energy from the valence edge of 4H-SiC, eV": {"HSE06": 281.51, "r²SCAN": 281.8, "PBEsol": 282.26}, "standard_deviation_of_their_initial_state_shifts_in_PBEsol_eV": 0.06, "slope_of_the_layer's_initial_state_shifts_along_z_in_PBEsol_eV_per_nm": 0.0, "part of the line that is screening by the other layers, in the continuum model, eV": 0.04}], "the_same_atoms_in_the_clean_stack": [{"atom": "N152", "place": "0.9 Å into the 4H-SiC from interface 1", "bonds_angstrom": {"Si159": 1.754, "Si141": 1.766, "Si151": 1.768}, "bond_angles_degrees": [115, 115, 117], "iao_charge": -1.08, "N 1s binding energy from the valence edge of 4H-SiC, eV": {"HSE06": 396.06, "r²SCAN": 396.44, "PBEsol": 396.77}}, {"atom": "C132", "place": "2.2 Å into the 4H-SiC from interface 1", "bonds_angstrom": {"Si153": 1.868, "Si141": 1.874, "Si131": 1.884, "Si121": 1.921}, "iao_charge": -1.1, "C 1s shift, eV": {"HSE06": 0.16, "r²SCAN": 0.16, "PBEsol": 0.14}, "parts_of_PBEsol's_shift_eV": {"initial_state": 0.01, "final_state": 0.13}}, {"atom": "C120", "place": "3.8 Å into the 4H-SiC from interface 1", "bonds_angstrom": {"Si109": 1.873, "Si141": 1.88, "Si127": 1.89, "Si119": 1.896}, "iao_charge": -1.08, "C 1s shift, eV": {"HSE06": -0.05, "r²SCAN": -0.05, "PBEsol": -0.05}, "parts_of_PBEsol's_shift_eV": {"initial_state": -0.09, "final_state": 0.04}}], "with_the_defect": [{"charge": "0", "net_spin_moment_mu_B": 0, "Fermi levels at which our DFT code's HSE06 has it lowest of the charges that stayed at the defect, in eV over the valence edge of 4H-SiC where that layer comes nearest, in a gap of 3.13 eV": [0.0, 3.13], "place": "1.9 Å into the 4H-SiC from interface 1", "new_bonds_angstrom": {"C120–H254": 1.08, "C132–H253": 1.08, "C142–H255": 1.08, "N152–H252": 1.01}, "atoms_with_a_hole": [{"atom": "N152", "which": "bonded to the added H", "place": "0.7 Å into the 4H-SiC from interface 1", "bonds_angstrom": {"H252": 1.011, "Si159": 1.734, "Si151": 1.75}, "bond_angles_degrees": [115, 116, 121], "iao_charge": -1.03, "N 1s binding energy from the valence edge of 4H-SiC, eV": {"HSE06": 396.56, "r²SCAN": 396.96, "PBEsol": 397.24}, "change_eV": {"HSE06": 0.5, "r²SCAN": 0.53, "PBEsol": 0.47}, "parts_of_PBEsol's_change_eV": {"initial_state": -0.01, "final_state": 0.48}}, {"atom": "C132", "which": "bonded to the added H", "place": "2.2 Å into the 4H-SiC from interface 1", "bonds_angstrom": {"H253": 1.079, "Si153": 1.847, "Si131": 1.859, "Si121": 1.891}, "iao_charge": -1.02, "C 1s shift, eV": {"HSE06": 0.11, "r²SCAN": 0.14, "PBEsol": 0.08}, "parts_of_PBEsol's_shift_eV": {"initial_state": -0.3, "final_state": 0.38}, "change_eV": {"HSE06": -0.05, "r²SCAN": -0.02, "PBEsol": -0.07}, "parts_of_PBEsol's_change_eV": {"initial_state": -0.32, "final_state": 0.25}}, {"atom": "C120", "which": "bonded to the added H", "place": "3.9 Å into the 4H-SiC from interface 1", "bonds_angstrom": {"H254": 1.08, "Si127": 1.86, "Si109": 1.863, "Si119": 1.871}, "iao_charge": -0.99, "C 1s shift, eV": {"HSE06": -0.05, "r²SCAN": -0.02, "PBEsol": -0.08}, "parts_of_PBEsol's_shift_eV": {"initial_state": -0.36, "final_state": 0.28}, "change_eV": {"HSE06": -0.01, "r²SCAN": 0.03, "PBEsol": -0.03}, "parts_of_PBEsol's_change_eV": {"initial_state": -0.26, "final_state": 0.23}}], "near_atoms_angstrom": {"H253": [-0.86, -0.41, -0.25], "H255": [-0.09, 1.0, -0.17], "H254": [0.52, -0.33, -1.04], "N152": [1.12, -0.72, 1.23], "H252": [0.43, -0.24, 1.78], "C132": [-1.91, -0.69, -0.27], "C142": [-0.03, 2.06, -0.33], "C120": [0.95, -0.69, -1.97], "Si151": [0.95, -2.46, 1.21], "Si159": [2.7, 0.0, 1.18], "Si153": [-2.78, 0.02, 1.2], "Si143": [1.78, 2.51, -0.27], "Si155": [-0.99, 2.71, 1.1], "C138": [-0.04, -3.12, -0.27], "Si131": [-1.86, -2.54, -0.3], "O198": [-0.02, 2.27, 2.31], "Si119": [0.85, -2.55, -1.86], "Si121": [-2.7, -0.02, -1.85], "Si127": [2.68, -0.02, -1.88], "Si123": [-0.93, 2.54, -1.88], "Si109": [-0.03, -0.02, -3.41], "O222": [-2.14, -0.47, 2.62], "C154": [-2.67, 1.89, 1.19], "O243": [0.12, -2.94, 2.51], "O200": [-0.49, -1.25, 4.44]}, "PBEsol's initial-state changes of the near atoms' lines, with no hole, eV": {"N152 1s": -0.01, "C132 1s": -0.32, "C142 1s": -0.35, "C120 1s": -0.26, "Si151 2p": -0.05, "Si159 2p": -0.07, "Si153 2p": -0.05, "Si143 2p": -0.06, "Si155 2p": -0.09, "C138 1s": 0.07, "Si131 2p": -0.14, "O198 1s": 0.11, "Si119 2p": -0.15, "Si121 2p": -0.14, "Si127 2p": -0.16, "Si123 2p": -0.14, "Si109 2p": -0.07, "O222 1s": 0.13, "C154 1s": 0.04, "O243 1s": 0.02, "O200 1s": 0.12}}], "agreement_of_the_functionals_on_the_changes": {"margin": 0.1, "all methods": {"on_each_atom's_sign": {"agree": 1, "disagree": 0, "too_close_to_tell": 2}, "on_each_pair's_order": {"agree": 2, "disagree": 0, "too_close_to_tell": 1}}, "r²SCAN against HSE06": {"on_each_atom's_sign": {"agree": 1, "disagree": 0, "too_close_to_tell": 2}, "on_each_pair's_order": {"agree": 2, "disagree": 0, "too_close_to_tell": 1}, "mean_difference": 0.0333, "mean_absolute_difference_as_percent_of_the_mean_size": 17.9, "mean_absolute_difference_in_changes_between_atoms_as_percent_of_their_mean_size": 1.8}, "PBEsol against HSE06": {"on_each_atom's_sign": {"agree": 1, "disagree": 0, "too_close_to_tell": 2}, "on_each_pair's_order": {"agree": 2, "disagree": 0, "too_close_to_tell": 1}, "mean_difference": -0.0233, "mean_absolute_difference_as_percent_of_the_mean_size": 12.5, "mean_absolute_difference_in_changes_between_atoms_as_percent_of_their_mean_size": 1.8}}, "median minutes for one hole on 32 CPUs, with each functional starting from the last one's orbitals": {"PBEsol": 2.2, "r²SCAN": 3.1, "HSE06": 13.9}, "run_times": ["single points of the ground state in VASP, in PBEsol, then r²SCAN, then HSE06, 2 runs (251 to 254 atoms): 1,236 to 1,390 s each on 32 vCPUs (AMD EPYC).", "single points with a core hole in VASP, in PBEsol, then r²SCAN, then HSE06, 7 runs (251 to 254 atoms): 762 to 1,438 s each on 32 vCPUs (AMD EPYC, Intel Xeon)."]}